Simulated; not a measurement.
{"formula": "Ba2CaSn2", "space_group": "C2/m", "property": "Mössbauer parameters", "of": {"nucleus": "119Sn"}, "method": {"name": "r²SCAN", "program": "dft", "known_error": "In our tests its isomer shifts missed 27 measured ones by 0.12 mm/s on average, and its splittings were typically a quarter off, and too large for tin(II)."}, "notes": ["The parameters are for atoms at rest. Velocities are for the γ ray of 23.87 keV. The splitting has the sign of eQVzz, for the excited level's tabulated quadrupole moment Q of −132 mb (Stone, IAEA, INDC(NDS)-0833, 2021). A site's number counts its element's sites in the structure's order.", "The isomer shift is against CaSnO₃ or SnO₂, from the density at the nucleus by a straight line that is fitted to the measured shifts of 27 sites. How well it ranks similar crystals hasn't been tested.", "Spin–orbit coupling is left out, which can move the gradients at and beside Sn. In our tests it moved some heavy elements' by next to nothing, and Bi's in Bi₂Se₃ by over half."], "caution": "The crystal's structure or ground state is in some doubt; see the notes after the results.", "values": {"sites": {"Sn1": {"isomer_shift_mm_per_s": 1.88, "quadrupole_splitting_mm_per_s": -1.93, "Vzz_1e21_V_per_m2": 23.2, "asymmetry": 0.14, "Vzz_axis": "towards a neighbouring Sn"}, "Sn2": {"isomer_shift_mm_per_s": 1.96, "quadrupole_splitting_mm_per_s": -1.66, "Vzz_1e21_V_per_m2": 20.0, "asymmetry": 0.18, "Vzz_axis": "towards a neighbouring Sn"}}, "mean_isomer_shift_mm_per_s": 1.92}, "structure": {"cell": {"a": 13.477, "b": 5.299, "c": 12.736, "beta": 119.91}, "sites": [["Ba", "4i", 0.0152, 0, 0.1812], ["Ba", "4i", 0.1759, 0, 0.5944], ["Ca", "4i", 0.2832, 0, 0.1293], ["Sn", "4i", 0.3718, 0, 0.9325], ["Sn", "4i", 0.4844, 0, 0.611]], "relaxed_in": "r²SCAN", "starting_structure": "a calculated one from the Alexandria database"}, "ground_state": {"method": "r²SCAN", "program": "dft", "energy_above_hull_meV_per_atom": 71, "magnetic_order": "none"}, "notes_on_the_results": {"notes": ["By Löwdin's projections, Sn1's valence shell holds 1.41 s and 3.31 p electrons, of which the p orbital along the axis of Vzz holds 0.87 electrons, and the two across it 1.22 each on average; Sn2's valence shell holds 1.42 s and 3.20 p electrons, of which the p orbital along the axis of Vzz holds 0.84 electrons, and the two across it 1.18 each on average. These counts move charge from anions to cations, so they compare only between sites with like neighbours, and to about 0.03 electron. In our tests such counts followed large changes of a gradient, but not always those of about 10%. In a few test crystals an s electron was worth about +3.6 mm/s of shift, and a p electron −0.4.", "The remaining notes are on the crystal's structure and ground state.", "The ground state's bands, in r²SCAN, touch or overlap only slightly, and that functional can close a real gap."]}, "run_times": {"this_property": ["r²SCAN single point with electric field gradients, 2 runs (10 atoms): 20 s (480 k-points) and 35 s (1,080 k-points) on 16 vCPUs (AMD EPYC).", "r²SCAN single point (10 atoms, 240 k-points): 20 s on 16 vCPUs (AMD EPYC).", "Together these used 20 vCPU-minutes."]}}